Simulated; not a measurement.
{"formula": "HfNiSn", "space_group": "F-43m", "property": "relaxed structure and ground state", "method": {"name": "rev-vdW-DF2", "program": "VASP 6.6.1", "in_general": "The crystal is relaxed with density functional theory in VASP, a plane-wave PAW code, using rev-vdW-DF2, a nonlocal van der Waals functional, with spin. DFT starts from a learned potential's guess (PET-MAD or PET-OMat) where that lies near the starting structure, and from the starting structure too where the guess goes far. A few collinear magnetic orders are tried wherever a moment survives, and the relaxation keeps the starting symmetry unless such an order lowers it. All this is at 0 K, for perfectly ordered crystals, without zero-point energy, spin–orbit coupling or a Hubbard U. VASP gives the energies, forces and stresses, and our own optimiser moves the atoms and the cell, with the stress corrected for the finite cutoff."}, "structure": {"cell": {"a": 6.078}, "sites": [["Hf", "4a", 0, 0, 0], ["Ni", "4c", 0.25, 0.25, 0.25], ["Sn", "4b", 0.5, 0.5, 0.5]], "relaxed_in": "rev-vdW-DF2", "starting_structure": "a calculated one from the Materials Project", "before_relaxation": {"space_group": "F-43m", "cell": {"a": 6.069}, "sites": [["Hf", "4a", 0, 0, 0], ["Ni", "4c", 0.25, 0.25, 0.25], ["Sn", "4b", 0.5, 0.5, 0.5]]}}, "values": {"volume_Å3_per_atom": 18.71, "density_g_per_cm3": 10.53, "formation_energy_eV_per_atom": -0.653, "band_gap_eV": 0.38, "least_direct_gap_eV": 1.09, "magnetic_order": "none"}, "notes_on_the_results": {"notes": ["Relaxed HfNiSn: space group F-43m, 3 atoms in the primitive cell, 18.71 Å³ per atom, 10.53 g/cm³", "Neighbours: Hf has 4 Ni at 2.63 Å and 6 Sn at 3.04 Å. Ni has 4 Hf at 2.63 Å and 4 Sn at 2.63 Å. Sn has 4 Ni at 2.63 Å and 6 Hf at 3.04 Å.", "Formation energy: −0.653 eV per atom, from hcp Hf (space group P6_3/mmc), ferromagnetic fcc Ni (space group Fm-3m) and grey Sn (space group Fd-3m).", "Magnetism: no moments survive from a start with parallel spins.", "Band gap (rev-vdW-DF2): 0.38 eV, indirect, from Γ to X. The least direct gap is 1.09 eV, at X."]}, "run_times": {"this_calculation": ["VASP, rev-vdW-DF2 single point, 5 runs (3 atoms): from 22 s (5×5×5 k-mesh, spin-polarised, light settings) to 39 s (8×8×8 k-mesh) on 16 vCPUs, summing to 2.4 min.", "The learned potential PET-OMat, finite-difference Hessian to precondition DFT's relaxation (3 atoms): 12 s on 4 vCPUs (AMD EPYC).", "VASP, rev-vdW-DF2 relaxation (3 atoms, 6×6×6 k-mesh, 3 steps): 58 s on 16 vCPUs (Intel Xeon).", "VASP, rev-vdW-DF2 single point with band energies (3 atoms, 7×7×7 k-mesh, bands at 90 k-points): 38 s on 16 vCPUs (Intel Xeon).", "Together these used 64 vCPU-minutes."]}}